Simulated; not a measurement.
{"property": "binding energies and charge levels of a defect pair", "host": "bulk 2H-MoS₂", "formula": "MoS2", "space_group": "P6_3/mmc", "defect": "Se on a site of S next to W on a site of Mo", "symbol": "Se_S–W_Mo", "method": "The defects' values and the gaps are calculated by DFT, and not measured. The main ones are the hybrid HSE06's, with r²SCAN's beside them where those were obtained. The program is the DFT code, a plane-wave PAW code, at 420 eV, with one mean-value k-point in each supercell. In every functional the cell is held at the measured lattice, and the host's sites and the distances between them are r²SCAN's. At each charge r²SCAN relaxed many starts in the small cell (sites, bonds made or broken, spins and random moves), and the best of those in the main cell. HSE06 then relaxed the best few at the charges that might be stable, with further starts where a carrier might settle on one atom. Charged cells have Kumagai and Oba's correction (Phys. Rev. B 89, 195205), by our own code, with the static permittivity. Band edges are the perfect crystal's in the same functional, a hybrid's from a coarse mesh plus r²SCAN's change to a fine one, and they aren't shifted to the measured gap. As a check of the size, r²SCAN's lowest structures were relaxed again in the large cell. There is no spin–orbit coupling, dispersion term or vibrational energy. Each run's spin is collinear and fixed. Open shells with no net spin were tried only on dangling bonds in a covalent crystal, or where some moments had turned over by themselves. Holes on separate anions were mostly tried only with parallel spins, so their net spin is undecided.", "known_error": "Against 60 measured levels of pairs, most of them in Si and none a deep one in an oxide, this method's HSE06 missed by 0.09 eV on average and by at most 0.42, so close levels or spins may be in the wrong order, and 14 of the 60 came out metastable or at or beyond a band's edge. Against 18 measured binding energies HSE06 missed by 0.21 eV on average and by at most 0.74, nearly always binding too strongly. Other functionals' values weren't checked against measurements. Levels in wide-gap oxides and nitrides are probably less sure, since they move with the share of exact exchange. The large cell moved about 95% of r²SCAN's levels and bindings by 0.09 eV or less, though it tends to move a layered host's further. Searching 61 defects again, with three times the random moves, found a lower state in HSE06 for 5 of them, by 0.2 to 0.5 eV, and at 7 of 183 stable charges.", "definitions": "The two parts are nearest neighbours of their kinds of site, and an interstitial lies beside its partner or on an atom beside it. A binding energy is the separate parts' energy less the pair's, so it's positive where they attract. At a fixed charge the parts share it in the cheapest way that their counted states allow, which may leave a hole (h⁺) or an electron (e⁻) to the crystal. At a given Fermi level each has its own stable charge, and electrons come and go at that level. A neutral defect is the lowest of its neutral state and its charged ones with their carriers given to the crystal, at the band's edge or self-trapped. Each charge has the lowest sites, shape and spin that were found for it, so a level may join states on unlike sites. Levels are thermodynamic. Stable charges, structures and unlabelled values are HSE06's. A level at or just beyond an edge is of a localised state, and may lie inside the real gap, above all where HSE06's is too narrow. Another functional's values are for the same charges, from its own valence band, and may lie outside its own gap. They're left out where no such state was obtained in it, or its lowest isn't counted. A state isn't counted if a carrier has over 30% of its weight spread on the far half of the atoms, so shallow, hydrogen-like levels are missing, and such a donor or acceptor shows as charged across the gap. Nor is one in which the host breaks down at an extreme charge, by joining its anions with more holes than the parts bring or by further atoms leaving their sites, though most that have a milder charge's shape do count, as do most pairs with v_O at +2. Such states weren't searched in full. A state's energy is its cell's less the perfect cell's, with its electrons exchanged at the valence band's top and no reservoir for its atoms. Its nearest atoms are in Å from its middle. An atom's moment is the spin in its share of the cell, which can be a neighbour's dangling bond's. A small v is a vacancy.", "notes_with_values_in_HSE06_unless_they_name_another_method": [], "band_gap_eV": {"HSE06": 1.44, "r2SCAN": 1.0}, "binding_energies": {"at_fixed_charge": [{"reaction": "Se_S(0) + W_Mo(0) → Se_S–W_Mo(0)", "binding_eV": {"HSE06": -0.03, "r2SCAN": -0.03, "r2SCAN_in_the_large_cell": -0.03}}], "by_fermi_level_in_HSE06": [{"fermi_level": "the valence band's top", "reaction": "Se_S(0) + W_Mo(0) → Se_S–W_Mo(0)", "binding_eV": {"HSE06": -0.03}}, {"fermi_level": "mid-gap", "reaction": "Se_S(0) + W_Mo(0) → Se_S–W_Mo(0)", "binding_eV": {"HSE06": -0.03}}, {"fermi_level": "the conduction band's bottom", "reaction": "Se_S(0) + W_Mo(0) → Se_S–W_Mo(0)", "binding_eV": {"HSE06": -0.03}}], "between_neutral_defects_in_HSE06": {"binding_eV": {"HSE06": -0.03}, "with_their_carriers_in_the_crystal": []}, "further_apart_in_r2SCAN": {"charge": 0, "about": "Some pairings beyond nearest neighbours, on the nearest pair's kinds of site, each relaxed once at its spin, with no search. A negative energy means that it's bound more strongly.", "pairings": [{"sites_apart_Å": 3.98, "energy_above_the_nearest_pair_eV": {"r2SCAN": -0.03}}, {"sites_apart_Å": 4.61, "energy_above_the_nearest_pair_eV": {"r2SCAN": -0.03}}, {"sites_apart_Å": 5.08, "energy_above_the_nearest_pair_eV": {"r2SCAN": -0.03}}]}}, "stable_charges_in_HSE06": [0], "charge_transition_levels": [], "parts_alone": {"Se_S": {"stable_charges_in_HSE06": [0], "charge_transition_levels": []}, "W_Mo": {"stable_charges_in_HSE06": [0], "charge_transition_levels": []}}, "states": [{"method": "HSE06", "charge": 0, "stable_for_fermi_levels_eV": [0.0, 1.44], "net_spin_μB": 0, "structure": "One Se lies on a 3-fold site of S, with 1 W at 2.51 Å, 2 Mo at 2.51 Å and 7 S at 3.18 to 3.20 Å. One W lies on a 6-fold site of Mo, with 5 S at 2.39 Å and 1 Se at 2.51 Å. Those two atoms are 2.51 Å apart.", "energy_eV": {"HSE06": -9995.277}, "of_which_Kumagai_Oba_correction_eV": 0, "nearest_atoms": ["Se 0.80 -0.46 -0.85", "W -0.80 0.46 0.85", "S 0.80 -0.46 2.36", "S -2.37 -0.46 2.39", "S -2.38 -0.46 -0.69", "S -0.79 2.29 2.39", "S -0.79 2.30 -0.69", "Mo 2.41 0.47 0.85", "Mo 0.80 -2.32 0.84", "Mo -3.96 0.46 0.86", "Mo -2.38 3.20 0.86", "Mo 0.80 3.20 0.85", "Mo -2.37 -2.30 0.85", "S 3.98 -0.46 -0.68", "S 2.39 -3.22 -0.68", "S 2.40 2.30 -0.68", "S -0.79 -3.22 -0.69"]}], "search": {"charges_tried": [-2, -1, 0, 1, 2], "r2SCAN_relaxations_in_the_small_cell": 193, "r2SCAN_relaxations_in_the_main_cell": 5, "HSE06_relaxations": 1}, "host_crystal": {"lattice": "measured (Physical Review B 65, 0921051, 2002), with the atoms relaxed in r²SCAN", "primitive_cell_Å": ["3.1690 0.0000 0.0000", "-1.5845 2.7444 0.0000", "0.0000 0.0000 12.3240"], "atoms_Å": ["Mo 0.0000 1.8296 3.0810", "Mo 1.5845 0.9148 9.2430", "S 0.0000 1.8296 7.6898", "S 1.5845 0.9148 4.6342", "S 1.5845 0.9148 1.5278", "S 0.0000 1.8296 10.7962"], "static_permittivity_in_r2SCAN_xx_yy_zz": [14.9, 14.9, 6.0], "supercells": {"small": {"atoms": 72, "nearest_image_Å": 11}, "main": {"atoms": 120, "nearest_image_Å": 12.7, "matrix": [[4, 0, 0], [0, -1, -1], [3, 5, 0]], "k_point": [0.23, 0.27, 0.25]}, "large": {"atoms": 240, "nearest_image_Å": 17.6}}}, "run_times": ["search of many r²SCAN relaxations, four at a time, in the small cell, 7 runs (72 atoms): 483 to 1,779 s each on 16 vCPUs (AMD EPYC).", "r²SCAN relaxation, in the main cell, 12 runs: 61 to 123 s each on 8 vCPUs (AMD EPYC).", "HSE06 band edges, in the primitive cell (6 atoms): 14 s on 32 vCPUs (AMD EPYC).", "r²SCAN band edges, in the primitive cell, 2 runs (6 atoms): 10 s each on 32 vCPUs (AMD EPYC).", "HSE06 relaxation, in the main cell, 2 runs: 6 to 7 s each on one H100.", "r²SCAN relaxation, in the large cell: 50 s on 32 vCPUs (AMD EPYC).", "r²SCAN relaxation, in the large cell: 6 s on one H100."]}